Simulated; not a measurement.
{"film": "amorphous Ga–Zn oxide (Ga:Zn = 1:2)", "defect": "a doubly ionised oxygen vacancy", "series": "Oxygen vacancies in whole cells of amorphous In–Ga–Zn oxides, from film to film", "method": "Plane-wave PAW DFT in our DFT code, at the one k-point (¼, ¼, ¼) and at the film's own fixed lattice. r²SCAN found the structures, with the middle of a smooth cutoff at 330 eV in the searches and then at 540 eV. HSE06, DD-PBE0 and HISS are single points at those structures, at 510 eV. DD-PBE0 has 1/ε∞ = 0.302 of exact exchange, by the film's calculated ε∞, and HISS is a double range-separated hybrid. An even number of electrons was relaxed without spin, and then tested for a lower magnetic state in r²SCAN, but not in the hybrids. \"HSE06, relaxed\" has each structure converged again in HSE06. The search alone was at the k-point (½, ½, ½). A site is named by the metals about its O in the perfect film. A vacancy's site is the O's place that is left over when all O are matched to those by the least movement. The vacancy was relaxed at every O, and again with each near O halfway into it. Further starts came from a learned potential, which relaxed nine hard shakes at every O, and annealed the 16 lowest sites for 16 ps at up to 900 K. The neutral vacancy was relaxed at every O and about the lowest ionised forms, with metals drawn together, but had no anneal of its own, which may raise the level. A neutral form counts only if it keeps its electrons, though one that gives them to the conduction band may lie lower. A minimum or a hop wasn't kept if its atoms that move over 0.5 Å (16 or more, for a neutral form) form a chain across the cell, and so join their own images. A glass can relax for good when it's disturbed. So at low or limiting minima the defect was undone and the film relaxed, and any gain of over 0.05 eV was added back there, and at each minimum that is nearer to that film than to the first. That test can miss a gain, so a low site may still owe some of its depth to one. It can also find a gain that a form hadn't taken, which puts that form too high. A vacancy's O was put back in its own place and in other holes, 24 of them for the lowest sites. A minimum's chain across the cell was counted from the first film. But once the search had ended, up to two refused minima of charge +2 were tested further, if they lay over 0.05 eV under the lowest and had no chain as counted from a film that had relaxed for good. Each was kept if it stayed that low after more tests for a gain, and also after allowing for its change against plain vacancies in a cell four times as large. A gain that those tests found was also added back at any kept minimum that is nearer to its film than to every earlier one. The table's energies are r²SCAN single points at 540 eV on the search's structures. An O's lowest minimum may also be one that the search for hops came upon, and the low sites were searched hardest. The cell's lowest were relaxed again at 540 eV. A linear fit of ours, of the hybrids' energies to interatomic distances, then picked any further minima of charge +2 that a hybrid might put under the lowest, and up to three of those were converged too. One was passed over if it lay in another relaxed film, or if its own or a neighbour's undoing showed a gain in r²SCAN, or by that fit one of over half its depth in a hybrid. No value is the fit's. A formation energy has the Fermi level at the same method's conduction edge, with the atoms at rest, counts O from ½O₂ and H from ½H₂, and has Kumagai and Oba's correction for a charge's images, as the mean over the cell's converged structures at that charge. The level is the Fermi level at which the lowest forms that were found at the two charges tie, wherever they lie in the cell. It's counted from that edge, so one in the gap is negative. Lengths, charges and harmonic wavenumbers are r²SCAN's. In, Ga and Zn count as bonded to O within 2.65, 2.35 and 2.5 Å, and to H within 2.45, 2.2 and 2.25. A bond to O is broken or made if it passes that by 0.15 Å on both sides.", "film's_making": "The film is modelled by 7 cubic, periodic and stoichiometric cells of 156 atoms, with no surface and no hydrogen of their own. A learned potential cooled each from a melt, at 30 K/ps from 1,900 to 700 K, at no pressure. Most compositions were cooled more slowly, but those like this one then tend to crystallise. 1 more of this film's cells was dropped for beginning to crystallise. r²SCAN relaxed the cells to zero pressure, though a cube keeps a shear stress of about 1 GPa, and aged them: it put a vacancy (neutral, and +2) or a proton at each O, or a hydride beside each metal atom, relaxed, undid that and relaxed again, and kept any form that was over 0.04 eV lower with no O–O or metal–metal bond. A wider search can still find lower ones. A sputtered or ALD film isn't made so, and its structure may differ.", "known_errors": "In six cells of different compositions, r²SCAN's search for the ionised vacancy went on with more starts at every O, about 65% more hops and a longer anneal at 1,000 K, which lowered the lowest site in two, by 0.05 and 0.15 eV (2 and 10% of the long-range barrier). None of those cells was of lowered density. A minimum that is nearer to several relaxed films than to the first takes the greatest of their gains, which may be too much. At the search's own sites every method takes r²SCAN's gain, which the lowest has in about a third of the cells. Some of a site's depth in a hybrid may be a gain of the film's that r²SCAN lacks. The remaining tests were of defects at single sites in such films. Forms in five compositions were relaxed again in cells eight times as large, in r²SCAN at the lower cutoff and with no new search. Some bare vacancies then gave their electrons to the band, and fell by 0.4 to 1.5 eV (30% of r²SCAN's gap or more), so the small cell can hold forms that a film wouldn't. They were all three neutral ones whose filled level lay within 0.3 eV of the conduction edge, three of 13 from there to 0.7, and seven of nine at +1 within 0.6, but none of 13 deeper forms. With electrons kept at the defect, 39 levels moved by 0.05 eV (root mean square; 4% of that gap), and 81 formation energies by 0.06, but 20 others, in which more than five atoms move over 0.5 Å, by 0.18 (15%). At the same structures, 16 r²SCAN levels differed in VASP by 0.04 eV, and 40 formation energies by 0.07 (root mean squares; 3 and 5% of the gap). From each method's conduction edge, 29 levels lay on average 0.57 eV higher in r²SCAN than in the RPA with G₀W₀'s edge, and 0.40 higher in HSE06 (19 and 14% of G₀W₀'s gap). DD-PBE0's and HISS's differed from the RPA's by 2 and 5% of it (root mean squares), though their gaps are 17% wider.", "lab_check": "We found no measured thermodynamic level or formation energy of this defect in an amorphous film, so those and their trends with composition are unchecked. In crystalline ZnO, each method makes the vacancy deep, with no stable +1 charge, as is observed. Its filled level's depth there was 32% (1.0 eV) less than its absorption peak's energy in HSE06, which misses our bar of 0.8 eV, and 9 to 11% less in DD-PBE0 and HISS. With no bar set, 53 neutral vacancies' filled levels in amorphous InGaZnO₄ were compared with the mean optical depths of states in two sorts of transistor, which were put down to vacancies only by comparison with DFT. On average HSE06's were 17 and 31% too shallow, DD-PBE0's 36 and 13% too deep, and HISS's within 15%. HSE06's gap of amorphous InGaZnO₄ is 21% under measured ones, and DD-PBE0's and HISS's are 8 to 9% over.", "cell": {"name": "cell 1", "atoms": "Ga24 Zn48 O84", "side_Å": 12.56, "film's_density_g/cm³": 5.14, "defects_per_cm³": "5e+20"}, "table_in_r²SCAN": {"columns": "the O that was taken out and its metals; after a plain relaxation, the O whose place is vacant, the furthest move of an atom in Å and the energy; and the energy of the lowest minimum that was found with the first O's place vacant. Energies are in eV, over the table's lowest.", "rows": ["72 Ga2Zn 72 1.4 1.26 1.26", "73 GaZn3 73 0.8 2.53 2.53", "74 Ga2Zn 74 0.6 4.08 4.08", "75 Ga2Zn2 75 1.1 1.14 1.13", "76 GaZn3 76 0.9 2.09 1.99", "77 Ga2Zn2 137 1.6 1.88 2.31", "78 GaZn3 78 0.6 3.34 3.21", "79 Zn4 79 0.9 0.98 0.98", "80 Zn3 80 0.9 1.34 0.86", "81 Ga3 81 1.1 2.86 2.68", "82 GaZn2 82 1.2 2.76 2.76", "83 GaZn3 83 1.3 0.62 0.25", "84 Ga2Zn 84 1.2 1.57 0.72", "85 Ga3 85 1.2 1.40 0.66", "86 Zn4 86 1.3 0.54 0.54", "87 GaZn2 87 0.9 2.19 1.06", "88 GaZn2 88 0.9 1.56 1.06", "89 GaZn3 89 2.6 1.91 1.91", "90 GaZn3 90 0.7 2.72 0.92", "91 GaZn2 91 1.0 0.66 0.62", "92 Zn4 92 0.9 1.86 1.81", "93 Ga2Zn2 93 1.0 0.42 0.06", "94 Zn3 94 0.8 1.87 0.67", "95 GaZn2 95 0.7 2.48 2.48", "96 GaZn2 96 1.2 0.87 0.05", "97 Ga2Zn2 97 1.4 1.46 1.46", "98 GaZn3 98 0.8 3.03 2.66", "99 GaZn3 99 1.0 1.15 1.15", "100 GaZn3 100 1.4 1.55 1.22", "101 GaZn3 101 0.6 1.19 1.14", "102 GaZn3 102 0.7 1.73 1.73", "103 GaZn2 103 1.6 1.46 1.46", "104 GaZn3 104 0.9 2.75 2.75", "105 GaZn2 105 0.6 2.91 2.48", "106 GaZn3 106 0.7 2.43 2.43", "107 GaZn3 107 1.4 1.46 1.40", "108 GaZn2 113 2.0 0.94 none", "109 Zn4 109 1.1 2.54 2.48", "110 Zn3 110 0.9 1.62 1.62", "111 Ga2Zn 111 1.0 1.93 1.93", "112 Ga2Zn2 112 1.0 2.44 2.44", "113 GaZn3 113 0.8 1.15 0.31", "114 Ga2Zn 114 0.8 2.81 1.65", "115 Zn4 115 1.3 1.43 1.43", "116 GaZn3 116 0.7 1.78 1.57", "117 Ga2Zn 117 1.1 1.16 1.16", "118 GaZn2 145 2.7 0.10 1.23", "119 GaZn2 119 1.6 1.54 1.54", "120 GaZn2 120 0.8 2.14 2.06", "121 Ga2Zn 121 1.5 0.77 0.77", "122 Zn4 122 1.0 1.95 1.77", "123 GaZn3 123 1.0 1.14 0.85", "124 GaZn2 124 1.3 1.08 1.08", "125 GaZn3 125 1.0 2.53 2.29", "126 GaZn3 126 1.3 3.53 3.53", "127 Ga2Zn 127 0.9 3.12 3.12", "128 GaZn3 128 0.9 2.36 2.36", "129 Zn4 129 1.1 1.43 1.07", "130 Zn4 130 1.1 1.10 1.10", "131 Ga2Zn 131 1.1 2.54 2.11", "132 Ga2Zn2 93 1.5 1.04 1.77", "133 GaZn2 133 1.0 0.34 0.00", "134 Zn4 134 0.9 1.17 0.60", "135 Ga2Zn 135 1.3 2.89 2.86", "136 Ga2Zn2 136 1.0 1.56 1.56", "137 Ga2Zn 137 0.9 2.62 1.46", "138 GaZn2 138 1.0 1.09 0.70", "139 Zn4 139 0.8 1.16 1.07", "140 Ga2Zn 145 2.9 0.09 1.94", "141 GaZn3 141 1.7 1.83 1.83", "143 GaZn3 143 1.1 1.20 1.07", "144 GaZn2 144 1.1 1.90 1.90", "145 GaZn2 145 0.9 0.10 0.05", "146 Zn4 146 0.8 1.50 1.36", "147 Ga3 93 2.3 0.32 2.27", "148 Ga2Zn2 148 1.0 2.57 2.12", "149 Zn4 149 1.0 1.74 1.70", "150 GaZn2 150 1.1 1.62 1.62", "151 GaZn2 151 1.0 2.07 1.90", "152 Ga2Zn 152 1.2 2.96 1.85", "153 GaZn3 153 1.6 1.58 0.66", "154 Ga2Zn 146 1.7 1.36 1.85", "155 Ga3 155 1.0 2.04 2.04"], "after_a_plain_relaxation": {"mean_eV": 1.73, "standard_deviation_eV": 0.84, "mean_by_metals_eV": {"Zn4": "1.45 at 12 sites", "GaZn2": "1.46 at 19 sites", "Ga2Zn2": "1.56 at 8 sites", "Zn3": "1.61 at 3 sites", "Ga3": "1.65 at 4 sites", "GaZn3": "1.98 at 23 sites", "Ga2Zn": "2.08 at 14 sites"}}}, "O_whose_plain_relaxation_failed_or_spanned_the_cell": {"GaZn3": 1}, "cell's_gap_eV": {"r²SCAN": 1.54, "HSE06": 2.8, "DD-PBE0": 4.03, "HISS": 3.71, "HSE06, relaxed": 2.83}, "lowest_at_charge_+2": [{"site": "O 133 (GaZn2)", "its_metals_in_the_perfect_film_(and_how_many_O_each_has)": "Ga at 1.81 Å (4 O), Zn at 1.92 Å (4 O), Zn at 1.94 Å (4 O)", "film's_change": {"furthest_move": "Zn by 1.75 Å", "move_over_0.5_Å": "5 Zn, 2 Ga and 5 O", "bonds_broken": "1 Ga–O and 4 Zn–O", "bonds_made": "2 Ga–O and 4 Zn–O"}, "atoms_within_3.5_Å_xyz": "O 0.64 0.69 1.76; Zn -1.28 -0.40 1.76; Zn 2.05 -0.35 0.98; O -2.10 -1.61 0.36; O 1.03 0.78 -2.37; Zn 0.87 2.43 0.89; Ga -0.26 1.96 -1.98; O -0.69 2.81 -0.32; O -1.88 1.20 -2.24; O 1.88 -2.10 1.54; Zn -2.28 2.25 0.73; O -0.81 -1.97 -2.54; O -2.19 1.18 2.25; Ga -2.23 -2.07 -1.43; Zn 0.18 -0.64 -3.36", "formation_energy_eV": {"r²SCAN": 2.68, "HSE06": 2.97, "DD-PBE0": 4.0, "HISS": 3.76, "HSE06, relaxed": 2.99}}, {"site": "O 96 (GaZn2)", "its_metals_in_the_perfect_film_(and_how_many_O_each_has)": "Ga at 1.83 Å (4 O), Zn at 1.89 Å (4 O), Zn at 1.93 Å (4 O)", "film's_change": {"furthest_move": "O by 1.50 Å", "move_over_0.5_Å": "5 O, 1 Ga and 1 Zn", "bonds_broken": "2 Ga–O and 5 Zn–O", "bonds_made": "2 Ga–O and 3 Zn–O"}, "atoms_within_3.5_Å_xyz": "O 0.94 -0.24 -1.19; Ga 1.40 -1.07 0.38; O 0.06 -0.78 1.65; Zn 0.41 1.63 -0.88; Zn -1.79 -0.23 1.38; O 1.12 -2.85 0.20; Zn 0.11 -1.31 -2.84; O 2.16 2.26 0.13; O 2.96 -0.38 1.00; O -0.65 3.12 -0.35; O -2.32 -2.14 0.72; O -3.24 0.21 0.03; Zn -0.67 -3.09 0.78; O -1.88 1.52 2.19; O -1.72 -1.61 -2.27; Ga -2.89 -1.39 -0.93; Zn 2.47 0.71 -2.20; O 0.92 1.79 -2.79", "formation_energy_eV": {"r²SCAN": 2.73, "HSE06": 3.01, "DD-PBE0": 4.04, "HISS": 3.9, "HSE06, relaxed": 3.03}}, {"site": "O 93 (Ga2Zn2)", "its_metals_in_the_perfect_film_(and_how_many_O_each_has)": "Ga at 1.86 Å (4 O), Zn at 1.95 Å (4 O), Ga at 2.12 Å (5 O), Zn at 2.15 Å (4 O)", "film's_change": {"furthest_move": "Zn by 1.52 Å", "move_over_0.5_Å": "8 Zn, 2 Ga and 8 O", "bonds_broken": "1 Ga–O and 7 Zn–O", "bonds_made": "3 Ga–O and 8 Zn–O"}, "atoms_within_3.5_Å_xyz": "O 0.70 0.21 -1.60; Zn 0.89 1.86 -0.80; Ga 1.98 -0.97 -1.19; O -1.11 -2.12 -0.80; O 1.61 -1.94 0.34; Ga -0.12 -2.54 0.63; Ga -0.81 -0.06 2.51; Zn -2.23 -0.69 -1.35; O -1.92 1.06 1.60; O -0.87 -1.82 2.09; O -0.90 2.68 -0.82; O 0.85 0.62 2.89; Zn -1.38 2.81 1.10; Zn -0.11 0.06 -3.39; O -1.93 0.53 -2.84", "formation_energy_eV": {"r²SCAN": 2.77, "HSE06": 2.99, "DD-PBE0": 4.0, "HISS": 3.86, "HSE06, relaxed": 3.02}}], "lowest_at_charge_0,_from_204_starts": [{"site": "O 110 (Zn3)", "trapped_electrons": {"of_the_highest_filled_level": "Zn with 2 O has 18% (and gains 0.49 e), Zn with 3 O has 15% (and gains 0.36 e), Zn with 3 O has 14% (and gains 0.36 e)", "closest_of_those_metals": "Zn–Zn at 2.44 Å, against 2.89 in the perfect film"}, "film's_change": {"furthest_move": "Zn by 0.40 Å"}, "atoms_within_3.5_Å_xyz": "Zn 0.23 1.49 -0.45; Zn 1.45 -0.63 0.23; Zn -0.46 0.08 1.56; O -1.47 2.02 -1.28; O -2.29 0.63 1.70; O -0.12 -1.69 2.39; O 1.90 1.98 -1.41; O 1.75 -2.56 0.08; Zn -2.78 1.59 0.10; O -0.05 3.13 0.72; O 0.04 1.31 3.16; O 3.38 -0.41 0.53", "formation_energy_eV": {"r²SCAN": 2.84, "HSE06": 2.74, "DD-PBE0": 2.84, "HISS": 3.11, "HSE06, relaxed": 2.73}}, {"site": "O 93 (Ga2Zn2)", "trapped_electrons": {"of_the_highest_filled_level": "Zn with 3 O has 21% (and gains 0.46 e), Ga with 3 O has 21% (and gains 0.66 e)", "closest_of_those_metals": "Zn–Ga at 2.39 Å, against 3.24 in the perfect film"}, "film's_change": {"furthest_move": "Zn by 0.60 Å", "move_over_0.5_Å": "2 Zn", "bonds_made": "1 Zn–O"}, "atoms_within_3.5_Å_xyz": "Zn 0.46 1.37 -0.24; Ga -0.35 0.14 1.64; O 1.03 0.44 -1.94; Ga 1.88 -1.01 -1.21; O -0.82 -2.19 -1.00; O 1.68 -1.91 0.39; Ga -0.06 -2.58 0.61; O -0.88 -1.65 1.94; Zn -2.11 -0.83 -1.46; O -1.08 2.56 -0.73; O -2.02 0.98 1.89; O 0.83 0.51 3.09; Zn -1.56 2.67 1.19; O 2.09 2.67 -0.31; O -1.86 0.47 -2.86", "formation_energy_eV": {"r²SCAN": 3.18, "HSE06": 2.98, "DD-PBE0": 3.06, "HISS": 3.29, "HSE06, relaxed": 2.98}}], "level_(+2/0)_from_the_conduction_edge_eV": {"r²SCAN": 0.08, "HSE06": -0.12, "DD-PBE0": -0.58, "HISS": -0.33, "HSE06, relaxed": -0.13}, "methods_agree_on_its_sign": false, "notes": ["The defect was undone at 31 minima of charge +2, and the film gained under 0.05 eV at each."], "run_times": ["rough r²SCAN relaxations of a search, in our DFT code, 108 runs (155 to 156 atoms): 7 to 68 s each on one H200.", "relaxations with a learned potential, and not DFT, 2 runs (155 atoms): 72 to 73 s each on one shared H100.", "anneals by molecular dynamics, and relaxations with a learned potential, and not DFT, 2 runs (155 atoms): 301 to 310 s each on one shared H100.", "r²SCAN single points at the search's sites, with the search for lower states, in our DFT code, 6 runs (155 atoms): 34 to 80 s each on one H200.", "rough r²SCAN relaxations of a search, in our DFT code (155 atoms): 23 s on one H100.", "r²SCAN relaxation and single point, in our DFT code, 13 runs (155 to 156 atoms): 10 to 24 s each on one H200.", "single points in HSE06, DD-PBE0, HISS, with the search for lower states, in our DFT code, 20 runs (155 to 156 atoms): 32 to 44 s each on one H200.", "HSE06 relaxation and single point, in our DFT code, 13 runs (155 to 156 atoms): 17 to 21 s each on one H200.", "single points in r²SCAN, HSE06, DD-PBE0, HISS, with the search for lower states, in our DFT code (156 atoms): 92 s on one H200.", "single points in HSE06, with the search for lower states, in our DFT code (156 atoms): 30 s on one H200.", "the whole cell's rough r²SCAN force constants, by finite differences, in our DFT code, 15 runs (155 atoms): 93 to 107 s each on one H200.", "r²SCAN saddle search and single point, in our DFT code, 7 runs (155 atoms): 11 to 16 s each on one H200.", "HSE06 saddle search and single point, in our DFT code, 7 runs (155 atoms): 19 to 30 s each on one H200.", "the molecule O₂ in each method, in our DFT code (2 atoms): 43 s on one H200."]}